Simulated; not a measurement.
{"formula": "YSc5In2", "space_group": "Pbam", "property": "a calculation that gave no result", "of": {"calculation": "magnetocrystalline anisotropy", "settings": {"functional": "r2SCAN", "self-consistent": false}}, "method": {"name": "magnetocrystalline anisotropy, for the crystal as relaxed in r²SCAN", "program": "dft"}, "notes": ["The remaining notes are on the crystal's structure and ground state.", "r²SCAN can give a metal moments that are too large, or that the real one lacks, and can choose the wrong order."], "structure": {"cell": {"a": 6.493, "b": 13.001, "c": 4.581}, "sites": [["Y", "2a", 0, 0, 0], ["Sc", "2c", 0, 0.5, 0], ["Sc", "4g", 0.0026, 0.2543, 0], ["Sc", "4h", 0.2441, 0.6287, 0.5], ["In", "4h", 0.2479, 0.3731, 0.5]], "relaxed_in": "r²SCAN", "starting_structure": "a calculated one from the Alexandria database"}, "ground_state": {"method": "r²SCAN", "program": "dft", "energy_above_hull_meV_per_atom": 33, "magnetic_order": "ferromagnetic"}, "notes_on_the_results": {"notes": ["The anisotropy is not settled, since the spins' response to spin–orbit coupling could not be solved."]}, "run_times": {"this_calculation": ["r²SCAN single point with force-theorem magnetic anisotropy, stopped by an error (16 atoms, 96 k-points, spin-polarised): 81 s on 16 vCPUs (AMD EPYC)."]}}